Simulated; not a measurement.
{"material": "amorphous Zr₀.₆La₀.₄O₁.₈ on Si₃Ge", "family": "amorphous insulators on silicon, germanium and other cubic channels", "design": {"channel": "Si3Ge", "host": "Zr", "guest": "La", "share": 0.4, "nitrogen": 0}, "what": "one periodic stack of amorphous Zr₀.₆La₀.₄O₁.₈ and Si₃Ge(001), with two interfaces", "formula": "La16Zr24Ge24O88Si64", "method": "A stack is periodic, with two abrupt interfaces on Si₃Ge(001), and has no native oxide, interlayer, hydrogen or fixed charge. The insulator has just enough extra anions to take the electrons of the faces' cut bonds. The channel is an unstrained, ordered cell of eight atoms, and not a random alloy. The insulator was melted and quenched between the faces by the learned potential PET-MAD, with every mass set to 25 u, under restraints that keep the channel whole, its back bonds free of anions, the anions apart and the film unpolarised. Then r²SCAN relaxed it for up to about eight steps at one k-point, with the channel's inner planes held, and lined up the two sides by the potentials at their atoms. The insulator's edges are medians over 6 cells of the glass alone, which PET-MAD quenched and r²SCAN relaxed. They are from PBE0 with 1/ε∞ of exact exchange, in one snapshot of PET-MAD's zero-point and 300 K vibrations. The channel's edges are HSE06's at r²SCAN's lattice, with the valence edge raised as spin–orbit coupling raises r²SCAN's. The code is our DFT code, but for the channel's lattice and spin–orbit shift and the glass's ε∞, which are VASP's.", "check_against_measurements": {"summary": "This method failed its check, against internal photoemission from one group on 12 channels and photoemission from seven groups on silicon. Between channels, a change in the insulator's conduction edge over the channel's valence edge was 0.68 eV off (root mean square), where 0.5 was allowed and predicting no change gives 0.70. A change of insulator was 0.69 eV off for electrons, against 0.64, and 0.87 for holes, against 0.92. Without silica, both were about twice as far off as predicting no change. Against internal photoemission, the conduction edges of insulators other than silica lay 0.5 eV too low on silicon, on average, and 0.5 eV too high on germanium. Barriers for holes were 0.7 eV too high on average, and Al₂O₃'s and HfO₂'s on silicon 0.9 to 2.3 eV too high. Nine of the alloy channels weren't compared, SiGe among them. The channel's gap, which the barrier for electrons subtracts, is unchecked, as are the density, the permittivity and the bonds.", "properties": {}}, "caveats": ["The potential feels no long-range field, and it sets where the ions near the interface end up, and so the interface's dipole. Melting eight pairs again in r²SCAN moved their mean barriers by up to 0.7 eV, and the standard errors leave that out.", "A stack has a gap if r²SCAN gives it over 0.3 eV at its one k-point. The others are averaged in, and the mean is unsound if they are the majority.", "By our own rule, a cell is partly crystallised if its cations' strongest Bragg peak is over half a perfect crystal's. Glassy ones have 0.15 to 0.4 of it, and some lie between.", "The hybrid's gaps of these glasses can miss those of real films by about 2 eV either way. Silica's is 9.9 eV against a measured 8.9 (Afanas'ev and Stesmans, 2000)."], "against_photoemission": "This very pair wasn't compared. In the check's ZrO₂ on Si, the insulator's conduction edge over the channel's valence edge is 0.57 eV below the median of 3 series of measurements (whose values span 1.0 eV), and the barrier for holes is 0.30 eV above the median of 3 series of measurements (whose values span 0.6 eV). This design may miss by another amount.", "this_stack": {"electron_barrier_ev": null, "hole_barrier_ev": null, "r2scan_gap_at_one_k_point_ev": 1.148}, "mean_of_all_stacks": {"electron_barrier_ev": null, "hole_barrier_ev": null, "percent_with_a_gap": 100.0}, "partly_crystallised": false, "strongest_bragg_peak_of_the_cations": 0.279, "mean_atom_of_the_channel_faces": {"bonds_to_insulator_anions": 2.0, "bonds_to_insulator_cations": 0.0, "bonds_along_the_face": 0.0, "share_with_under_four_bonds": 0.0}, "largest_force_left_ev_angstrom": 0.161, "quench_ps": 13.8, "structure_from_learned_potential": {"lattice_angstrom": [[10.99, 0.0, 0.0], [0.0, 10.99, 0.0], [0.0, 0.0, 31.228]], "sites_fractional": [["Si", 0.0236, 0.0283, 0.432], ["Si", 0.2431, 0.2082, 0.4457], ["Si", 0.9705, 0.4838, 0.4473], ["Si", 0.2699, 0.7922, 0.4453], ["Si", 0.4929, 0.9743, 0.4358], ["Si", 0.7838, 0.2634, 0.4405], ["Si", 0.5266, 0.5223, 0.4435], ["Si", 0.7246, 0.735, 0.4395], ["Ge", 0.129, 0.3722, 0.4064], ["Si", 0.3821, 0.1227, 0.3961], ["Ge", 0.1298, 0.8748, 0.3942], ["Si", 0.3744, 0.6317, 0.4037], ["Ge", 0.6265, 0.3707, 0.4004], ["Si", 0.8862, 0.139, 0.3914], ["Ge", 0.6237, 0.8654, 0.3914], ["Si", 0.8767, 0.6266, 0.3994], ["Si", 0.0109, 0.2617, 0.3513], ["Ge", 0.2547, 0.0033, 0.3502], ["Si", 0.999, 0.7482, 0.3528], ["Ge", 0.251, 0.5019, 0.3573], ["Si", 0.5018, 0.2514, 0.353], ["Ge", 0.754, 0.0037, 0.3517], ["Si", 0.4922, 0.7422, 0.3513], ["Ge", 0.751, 0.5006, 0.3533], ["Si", 0.1236, 0.1264, 0.3079], ["Si", 0.3764, 0.3736, 0.3079], ["Si", 0.1236, 0.6264, 0.3079], ["Si", 0.3764, 0.8736, 0.3079], ["Si", 0.6236, 0.1264, 0.3079], ["Si", 0.8764, 0.3736, 0.3079], ["Si", 0.6236, 0.6264, 0.3079], ["Si", 0.8764, 0.8736, 0.3079], ["Si", 0.9986, 0.0014, 0.2649], ["Si", 0.2514, 0.2486, 0.2649], ["Si", 0.9986, 0.5014, 0.2649], ["Si", 0.2514, 0.7486, 0.2649], ["Si", 0.4986, 0.0014, 0.2649], ["Si", 0.7514, 0.2486, 0.2649], ["Si", 0.4986, 0.5014, 0.2649], ["Si", 0.7514, 0.7486, 0.2649], ["Ge", 0.1236, 0.3736, 0.2209], ["Si", 0.3764, 0.1264, 0.2209], ["Ge", 0.1236, 0.8736, 0.2209], ["Si", 0.3764, 0.6264, 0.2209], ["Ge", 0.6236, 0.3736, 0.2209], ["Si", 0.8764, 0.1264, 0.2209], ["Ge", 0.6236, 0.8736, 0.2209], ["Si", 0.8764, 0.6264, 0.2209], ["Si", 0.9986, 0.2486, 0.176], ["Ge", 0.2514, 0.0014, 0.176], ["Si", 0.9986, 0.7486, 0.176], ["Ge", 0.2514, 0.5014, 0.176], ["Si", 0.4986, 0.2486, 0.176], ["Ge", 0.7514, 0.0014, 0.176], ["Si", 0.4986, 0.7486, 0.176], ["Ge", 0.7514, 0.5014, 0.176], ["Si", 0.1236, 0.1264, 0.132], ["Si", 0.3764, 0.3736, 0.132], ["Si", 0.1236, 0.6264, 0.132], ["Si", 0.3764, 0.8736, 0.132], ["Si", 0.6236, 0.1264, 0.132], ["Si", 0.8764, 0.3736, 0.132], ["Si", 0.6236, 0.6264, 0.132], ["Si", 0.8764, 0.8736, 0.132], ["Si", 0.9961, 0.0012, 0.0888], ["Si", 0.2531, 0.2462, 0.0872], ["Si", 0.9976, 0.4983, 0.087], ["Si", 0.2498, 0.7517, 0.0893], ["Si", 0.4934, 0.0024, 0.0873], ["Si", 0.7501, 0.2519, 0.0884], ["Si", 0.5021, 0.4948, 0.0895], ["Si", 0.7502, 0.7519, 0.0887], ["Ge", 0.1177, 0.3592, 0.0427], ["Si", 0.3727, 0.1244, 0.0393], ["Ge", 0.1165, 0.8709, 0.0447], ["Si", 0.3788, 0.6234, 0.0495], ["Ge", 0.6176, 0.3655, 0.0419], ["Si", 0.874, 0.1284, 0.0453], ["Ge", 0.6167, 0.8711, 0.0448], ["Si", 0.8742, 0.6307, 0.044], ["Si", 0.0057, 0.2237, 0.9963], ["Ge", 0.2166, 0.0114, 0.9958], ["Si", 0.0182, 0.7279, 0.999], ["Ge", 0.2415, 0.5089, 0.0058], ["Si", 0.5177, 0.2231, 0.9945], ["Ge", 0.7363, 0.0112, 0.0016], ["Si", 0.503, 0.731, 0.0029], ["Ge", 0.7254, 0.5248, 0.0012], ["Zr", 0.265, 0.408, 0.5871], ["O", 0.5834, 0.5258, 0.8011], ["Zr", 0.8493, 0.1769, 0.826], ["O", 0.6619, 0.0674, 0.7371], ["O", 0.9322, 0.2723, 0.6908], ["O", 0.3203, 0.4393, 0.6442], ["O", 0.8672, 0.5661, 0.619], ["O", 0.3076, 0.7534, 0.8756], ["O", 0.0128, 0.5074, 0.8871], ["O", 0.7838, 0.5078, 0.8606], ["O", 0.1466, 0.9185, 0.7526], ["O", 0.94, 0.9727, 0.4696], ["La", 0.2757, 0.9359, 0.6833], ["O", 0.878, 0.6892, 0.7794], ["O", 0.8697, 0.3754, 0.4594], ["Zr", 0.1262, 0.3743, 0.8421], ["Zr", 0.3912, 0.672, 0.6301], ["La", 0.0076, 0.9615, 0.9083], ["O", 0.8797, 0.2389, 0.5844], ["Zr", 0.3147, 0.1426, 0.8462], ["O", 0.4004, 0.6516, 0.696], ["O", 0.0934, 0.9992, 0.6045], ["O", 0.3824, 0.8553, 0.8035], ["O", 0.5176, 0.5147, 0.8862], ["O", 0.757, 0.8235, 0.6045], ["La", 0.6724, 0.6647, 0.9037], ["O", 0.7362, 0.2757, 0.8827], ["La", 0.8882, 0.4334, 0.5595], ["O", 0.824, 0.4878, 0.7299], ["O", 0.778, 0.5021, 0.948], ["O", 0.8078, 0.7623, 0.8541], ["O", 0.0874, 0.4639, 0.5964], ["Zr", 0.3864, 0.8817, 0.9099], ["La", 0.9879, 0.7671, 0.5062], ["O", 0.3658, 0.488, 0.7571], ["O", 0.5966, 0.02, 0.6297], ["Zr", 0.9858, 0.398, 0.7364], ["O", 0.3389, 0.5747, 0.5702], ["O", 0.864, 0.0378, 0.6464], ["O", 0.6298, 0.6275, 0.4543], ["Zr", 0.8837, 0.6785, 0.7145], ["O", 0.0254, 0.4802, 0.7993], ["O", 0.995, 0.7733, 0.9502], ["O", 0.898, 0.0093, 0.7987], ["La", 0.7214, 0.2586, 0.7221], ["O", 0.2106, 0.2599, 0.8038], ["O", 0.4086, 0.1194, 0.7902], ["Zr", 0.4937, 0.3372, 0.645], ["O", 0.2122, 0.6801, 0.654], ["O", 0.2306, 0.9444, 0.9441], ["O", 0.2616, 0.4974, 0.8622], ["Zr", 0.5139, 0.9703, 0.7775], ["O", 0.089, 0.1111, 0.9767], ["La", 0.5774, 0.5753, 0.7291], ["O", 0.2072, 0.2305, 0.5794], ["O", 0.1319, 0.1087, 0.4568], ["Zr", 0.3822, 0.388, 0.9049], ["O", 0.1917, 0.7867, 0.489], ["Zr", 0.9387, 0.8911, 0.6089], ["Zr", 0.7702, 0.9974, 0.502], ["La", 0.0563, 0.2006, 0.6352], ["O", 0.9732, 0.2805, 0.8609], ["O", 0.7952, 0.9602, 0.9528], ["O", 0.9365, 0.2396, 0.7718], ["O", 0.1231, 0.6215, 0.9913], ["Zr", 0.6248, 0.3898, 0.8414], ["O", 0.2201, 0.6788, 0.773], ["Zr", 0.5237, 0.9026, 0.5883], ["O", 0.4574, 0.353, 0.5728], ["O", 0.565, 0.8448, 0.9014], ["O", 0.6566, 0.987, 0.8235], ["O", 0.1538, 0.1007, 0.6909], ["La", 0.3365, 0.2736, 0.7376], ["O", 0.3147, 0.2153, 0.491], ["La", 0.9816, 0.0444, 0.7323], ["O", 0.4504, 0.9457, 0.7168], ["Zr", 0.9312, 0.6205, 0.8352], ["O", 0.9905, 0.5469, 0.494], ["O", 0.4931, 0.4636, 0.4901], ["O", 0.6732, 0.0636, 0.5522], ["O", 0.0366, 0.5759, 0.6999], ["O", 0.6667, 0.2655, 0.6393], ["O", 0.241, 0.2707, 0.8882], ["La", 0.6619, 0.9026, 0.689], ["O", 0.5402, 0.5403, 0.6245], ["La", 0.394, 0.6168, 0.8194], ["O", 0.7001, 0.5254, 0.5591], ["O", 0.5804, 0.0165, 0.4749], ["La", 0.5166, 0.1994, 0.5169], ["O", 0.1908, 0.9995, 0.8491], ["O", 0.2876, 0.4916, 0.9515], ["O", 0.6094, 0.6399, 0.9821], ["Zr", 0.8714, 0.3847, 0.9059], ["O", 0.5458, 0.7187, 0.563], ["O", 0.6261, 0.8083, 0.7645], ["Zr", 0.5179, 0.5364, 0.5513], ["O", 0.4635, 0.2927, 0.9536], ["O", 0.4282, 0.0495, 0.8879], ["La", 0.2273, 0.0396, 0.5487], ["La", 0.6554, 0.0444, 0.8979], ["O", 0.3521, 0.8596, 0.6086], ["O", 0.1679, 0.3962, 0.7202], ["Zr", 0.1979, 0.8488, 0.8075], ["Zr", 0.0474, 0.6259, 0.6307], ["O", 0.3955, 0.2089, 0.6672], ["O", 0.8908, 0.9418, 0.5468], ["O", 0.7031, 0.2734, 0.7992], ["O", 0.0261, 0.7401, 0.5784], ["O", 0.4153, 0.7901, 0.9675], ["Zr", 0.7446, 0.1296, 0.6089], ["O", 0.7508, 0.1843, 0.4829], ["O", 0.467, 0.2955, 0.855], ["O", 0.4281, 0.0382, 0.5529], ["O", 0.7653, 0.8105, 0.4823], ["O", 0.8618, 0.0612, 0.8783], ["Zr", 0.2397, 0.5765, 0.7204], ["Zr", 0.6987, 0.6554, 0.6153], ["O", 0.0655, 0.7487, 0.8489], ["O", 0.5447, 0.7776, 0.6413], ["O", 0.8498, 0.8653, 0.7303], ["O", 0.5441, 0.376, 0.7066], ["O", 0.6179, 0.1201, 0.9786], ["Zr", 0.781, 0.8615, 0.7965], ["La", 0.1618, 0.6421, 0.9126], ["O", 0.3809, 0.8899, 0.4548], ["O", 0.9407, 0.2946, 0.9578], ["O", 0.9646, 0.7768, 0.6606], ["O", 0.724, 0.6763, 0.6829]]}, "structure_after_r2scan": {"lattice_angstrom": [[10.99, 0.0, 0.0], [0.0, 10.99, 0.0], [0.0, 0.0, 31.228]], "sites_fractional": [["Si", 0.023, 0.0261, 0.4314], ["Si", 0.2412, 0.2077, 0.444], ["Si", 0.9684, 0.4817, 0.4463], ["Si", 0.2692, 0.789, 0.4431], ["Si", 0.4906, 0.972, 0.4358], ["Si", 0.7824, 0.2609, 0.44], ["Si", 0.5269, 0.5215, 0.4434], ["Si", 0.7246, 0.7328, 0.4391], ["Ge", 0.128, 0.3721, 0.4063], ["Si", 0.3815, 0.1218, 0.3958], ["Ge", 0.1291, 0.874, 0.3933], ["Si", 0.376, 0.6302, 0.4032], ["Ge", 0.6248, 0.3689, 0.4005], ["Si", 0.8858, 0.1375, 0.3911], ["Ge", 0.6232, 0.8647, 0.3916], ["Si", 0.8768, 0.6258, 0.399], ["Si", 0.01, 0.261, 0.3511], ["Ge", 0.2546, 0.0031, 0.3497], ["Si", 0.9985, 0.7473, 0.3522], ["Ge", 0.2513, 0.5017, 0.3565], ["Si", 0.5007, 0.2504, 0.3525], ["Ge", 0.7535, 0.0029, 0.3516], ["Si", 0.4926, 0.7419, 0.3509], ["Ge", 0.7504, 0.4996, 0.3531], ["Si", 0.1236, 0.1264, 0.3079], ["Si", 0.3764, 0.3736, 0.3079], ["Si", 0.1236, 0.6264, 0.3079], ["Si", 0.3764, 0.8736, 0.3079], ["Si", 0.6236, 0.1264, 0.3079], ["Si", 0.8764, 0.3736, 0.3079], ["Si", 0.6236, 0.6264, 0.3079], ["Si", 0.8764, 0.8736, 0.3079], ["Si", 0.9986, 0.0014, 0.2649], ["Si", 0.2514, 0.2486, 0.2649], ["Si", 0.9986, 0.5014, 0.2649], ["Si", 0.2514, 0.7486, 0.2649], ["Si", 0.4986, 0.0014, 0.2649], ["Si", 0.7514, 0.2486, 0.2649], ["Si", 0.4986, 0.5014, 0.2649], ["Si", 0.7514, 0.7486, 0.2649], ["Ge", 0.1236, 0.3736, 0.2209], ["Si", 0.3764, 0.1264, 0.2209], ["Ge", 0.1236, 0.8736, 0.2209], ["Si", 0.3764, 0.6264, 0.2209], ["Ge", 0.6236, 0.3736, 0.2209], ["Si", 0.8764, 0.1264, 0.2209], ["Ge", 0.6236, 0.8736, 0.2209], ["Si", 0.8764, 0.6264, 0.2209], ["Si", 0.9986, 0.2486, 0.176], ["Ge", 0.2514, 0.0014, 0.176], ["Si", 0.9986, 0.7486, 0.176], ["Ge", 0.2514, 0.5014, 0.176], ["Si", 0.4986, 0.2486, 0.176], ["Ge", 0.7514, 0.0014, 0.176], ["Si", 0.4986, 0.7486, 0.176], ["Ge", 0.7514, 0.5014, 0.176], ["Si", 0.1236, 0.1264, 0.132], ["Si", 0.3764, 0.3736, 0.132], ["Si", 0.1236, 0.6264, 0.132], ["Si", 0.3764, 0.8736, 0.132], ["Si", 0.6236, 0.1264, 0.132], ["Si", 0.8764, 0.3736, 0.132], ["Si", 0.6236, 0.6264, 0.132], ["Si", 0.8764, 0.8736, 0.132], ["Si", 0.9959, 0.0019, 0.0892], ["Si", 0.2517, 0.2479, 0.0875], ["Si", 0.997, 0.4995, 0.0872], ["Si", 0.2494, 0.7524, 0.0897], ["Si", 0.4936, 0.0026, 0.0877], ["Si", 0.7493, 0.2534, 0.0887], ["Si", 0.5014, 0.4959, 0.0896], ["Si", 0.7491, 0.7531, 0.0888], ["Ge", 0.1173, 0.3623, 0.0428], ["Si", 0.373, 0.1268, 0.0403], ["Ge", 0.1181, 0.8737, 0.0453], ["Si", 0.379, 0.6256, 0.0496], ["Ge", 0.6186, 0.369, 0.0418], ["Si", 0.8739, 0.13, 0.0461], ["Ge", 0.6165, 0.8729, 0.0448], ["Si", 0.8744, 0.6331, 0.0441], ["Si", 0.005, 0.2254, 0.9972], ["Ge", 0.2184, 0.0153, 0.9972], ["Si", 0.0203, 0.731, 1.0], ["Ge", 0.2416, 0.5117, 0.0067], ["Si", 0.5174, 0.2259, 0.9955], ["Ge", 0.7367, 0.0142, 0.0027], ["Si", 0.5028, 0.7329, 0.0029], ["Ge", 0.7265, 0.5275, 0.0015], ["Zr", 0.2625, 0.4067, 0.5873], ["O", 0.5831, 0.5307, 0.8022], ["Zr", 0.8435, 0.1735, 0.8246], ["O", 0.6798, 0.0707, 0.7372], ["O", 0.9317, 0.2844, 0.6901], ["O", 0.3166, 0.4156, 0.6448], ["O", 0.8651, 0.5672, 0.6185], ["O", 0.3059, 0.7546, 0.8769], ["O", 0.0117, 0.5065, 0.8877], ["O", 0.7827, 0.5073, 0.861], ["O", 0.1509, 0.9347, 0.7588], ["O", 0.9399, 0.9688, 0.4688], ["La", 0.3247, 0.0042, 0.671], ["O", 0.8838, 0.6933, 0.7802], ["O", 0.8681, 0.3734, 0.4584], ["Zr", 0.1233, 0.3738, 0.8436], ["Zr", 0.3908, 0.6793, 0.6303], ["La", 0.0126, 0.9643, 0.9071], ["O", 0.8742, 0.2374, 0.5824], ["Zr", 0.3186, 0.1465, 0.8462], ["O", 0.4027, 0.653, 0.6954], ["O", 0.0933, 0.0046, 0.6042], ["O", 0.3897, 0.8594, 0.8066], ["O", 0.5151, 0.5154, 0.8869], ["O", 0.7565, 0.8266, 0.6028], ["La", 0.6688, 0.6651, 0.9033], ["O", 0.7315, 0.2759, 0.8832], ["La", 0.8853, 0.4338, 0.5591], ["O", 0.8232, 0.4946, 0.7314], ["O", 0.7772, 0.5027, 0.9484], ["O", 0.8054, 0.7623, 0.8543], ["O", 0.0832, 0.4592, 0.5972], ["Zr", 0.3869, 0.8864, 0.9092], ["La", 0.9886, 0.7638, 0.5063], ["O", 0.367, 0.4948, 0.7572], ["O", 0.59, 0.0209, 0.6299], ["Zr", 0.9848, 0.4044, 0.7376], ["O", 0.3399, 0.5741, 0.5728], ["O", 0.8629, 0.0404, 0.6456], ["O", 0.6316, 0.6246, 0.4547], ["Zr", 0.8839, 0.6822, 0.7151], ["O", 0.0247, 0.4811, 0.8006], ["O", 0.9988, 0.7782, 0.9515], ["O", 0.9072, 0.0096, 0.8003], ["La", 0.7252, 0.2623, 0.7217], ["O", 0.2102, 0.2627, 0.8042], ["O", 0.4103, 0.1231, 0.7895], ["Zr", 0.4962, 0.3399, 0.6447], ["O", 0.2132, 0.6615, 0.6523], ["O", 0.2368, 0.9513, 0.9457], ["O", 0.2603, 0.4982, 0.8631], ["Zr", 0.5181, 0.9724, 0.7796], ["O", 0.0912, 0.114, 0.9786], ["La", 0.5781, 0.5772, 0.7297], ["O", 0.207, 0.2303, 0.5787], ["O", 0.1312, 0.1073, 0.456], ["Zr", 0.3805, 0.3896, 0.9054], ["O", 0.1892, 0.7772, 0.4863], ["Zr", 0.9409, 0.8937, 0.6085], ["Zr", 0.7699, 0.9947, 0.5013], ["La", 0.0499, 0.2094, 0.635], ["O", 0.9683, 0.2808, 0.8601], ["O", 0.7951, 0.9637, 0.9541], ["O", 0.9312, 0.2424, 0.7711], ["O", 0.1238, 0.624, 0.9924], ["Zr", 0.6236, 0.391, 0.8415], ["O", 0.2211, 0.6855, 0.774], ["Zr", 0.5314, 0.9016, 0.5862], ["O", 0.4585, 0.3523, 0.5727], ["O", 0.5651, 0.8473, 0.9015], ["O", 0.6675, 0.0009, 0.8234], ["O", 0.1624, 0.124, 0.691], ["La", 0.3315, 0.2837, 0.739], ["O", 0.3123, 0.2187, 0.4894], ["La", 0.9938, 0.0456, 0.7335], ["O", 0.4649, 0.9502, 0.7185], ["Zr", 0.9303, 0.6224, 0.8361], ["O", 0.9885, 0.5444, 0.4932], ["O", 0.4909, 0.4653, 0.4902], ["O", 0.669, 0.054, 0.552], ["O", 0.0354, 0.5818, 0.7006], ["O", 0.6655, 0.2654, 0.6371], ["O", 0.2396, 0.2711, 0.8886], ["La", 0.6681, 0.9061, 0.6898], ["O", 0.5384, 0.541, 0.625], ["La", 0.3928, 0.6188, 0.8204], ["O", 0.6977, 0.5248, 0.5596], ["O", 0.5774, 0.0135, 0.4752], ["La", 0.5117, 0.1972, 0.5174], ["O", 0.1974, 0.0005, 0.8531], ["O", 0.2865, 0.4913, 0.9527], ["O", 0.6103, 0.642, 0.983], ["Zr", 0.8689, 0.3832, 0.9056], ["O", 0.5466, 0.7185, 0.5625], ["O", 0.6314, 0.8133, 0.7665], ["Zr", 0.5164, 0.5362, 0.5517], ["O", 0.4627, 0.293, 0.9542], ["O", 0.4329, 0.0539, 0.8876], ["La", 0.2194, 0.0429, 0.5468], ["La", 0.6575, 0.0481, 0.8992], ["O", 0.3567, 0.8615, 0.6083], ["O", 0.1665, 0.4069, 0.7223], ["Zr", 0.2016, 0.8523, 0.8096], ["Zr", 0.0447, 0.6262, 0.6307], ["O", 0.4101, 0.1967, 0.6683], ["O", 0.8929, 0.9444, 0.5463], ["O", 0.7002, 0.2781, 0.7988], ["O", 0.0277, 0.7419, 0.5782], ["O", 0.4169, 0.7916, 0.9671], ["Zr", 0.742, 0.1274, 0.6078], ["O", 0.7483, 0.1821, 0.4826], ["O", 0.464, 0.2976, 0.855], ["O", 0.4224, 0.0391, 0.5532], ["O", 0.7656, 0.8081, 0.4821], ["O", 0.8644, 0.0646, 0.8794], ["Zr", 0.2393, 0.586, 0.7206], ["Zr", 0.6971, 0.6582, 0.6154], ["O", 0.0634, 0.7522, 0.8508], ["O", 0.549, 0.7807, 0.6403], ["O", 0.8565, 0.8679, 0.731], ["O", 0.5446, 0.3792, 0.7055], ["O", 0.6177, 0.1225, 0.9803], ["Zr", 0.788, 0.8646, 0.7969], ["La", 0.1601, 0.6427, 0.9129], ["O", 0.3773, 0.8888, 0.4545], ["O", 0.9391, 0.2943, 0.9584], ["O", 0.9624, 0.7781, 0.6595], ["O", 0.7244, 0.6797, 0.6829]]}, "definitions": "The barrier for holes is the channel's valence edge less the insulator's, and that for electrons is the insulator's conduction edge less the channel's. By our own rule, the glass's valence edge passes over one filled level for every 20 anions, which in oxides usually puts it 0.2 to 0.7 eV under the highest, and with nitrogen can put it further. Its conduction edge passes over up to as many empty levels that are spread over fewer than ten atoms.", "notes_on_the_results": {"why_null": "On silicon, melts by this potential put the conduction edges of Al₂O₃, AlN and ZrO₂ 0.9 to 1.7 eV below those from internal photoemission. Si₃Ge wasn't compared, but its faces are mostly silicon, so its barriers are left null too where the cations are mostly Al or mostly Zr."}, "run_times": ["r²SCAN and HSE06 on the channel's crystal in our DFT code (8 atoms): 120 s on 16 vCPUs (Intel Xeon).", "melt, quench and vibrations of the glass with PET-MAD, 6 runs (98 atoms): 708 to 824 s each on 4 vCPUs (Intel Xeon).", "r²SCAN relaxation of the glass in our DFT code, 6 runs (98 atoms): 171 to 575 s each on 16 vCPUs (AMD EPYC, Intel Xeon).", "levels of the glass in our DFT code, once with HSE06 and twice with dielectric-dependent PBE0, 6 runs (98 atoms): 228 to 655 s each on 16 vCPUs (AMD EPYC, Intel Xeon).", "melt and quench of the insulator on the channel with PET-MAD, 10 runs (216 atoms): 676 to 1,160 s each on 16 vCPUs (AMD EPYC, Intel Xeon).", "r²SCAN relaxation of the stack in our DFT code, 10 runs (216 atoms): 149 to 598 s each on 16 vCPUs (AMD EPYC, Intel Xeon)."]}